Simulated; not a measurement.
{"formula": "TaAgAl2", "space_group": "P4/mmm", "property": "Bader charges", "method": {"name": "r²SCAN, with Bader's analysis of the density", "program": "our DFT code", "known_error": "In our tests on over 100 crystals, our DFT code's and VASP's mean charges of an element differed by 0.01 e in the median, and by about 0.3 e at most, in perchlorates, where our DFT code's match a calculation with all the electrons."}, "notes": ["A Bader charge is not an oxidation state: in a salt it's usually smaller, and in an alloy it also counts how the atoms share the space.", "Our own script averages the atoms' charges, and gives any maximum of the density on a bond between two like atoms of a non-metal or metalloid to those atoms.", "Electrons between the atoms, as in an electride, count as an atom's unless the density has a maximum there.", "The values leave out spin–orbit coupling."], "values": {"mean_charges_e": {"Ta": -0.25, "Ag": -0.77, "Al": 0.51}, "mean_basin_volumes_Å3": {"Ta": 19.6, "Ag": 20.1, "Al": 12.9}}, "structure": {"cell": {"a": 2.843, "c": 8.101}, "sites": [["Ta", "1a", 0, 0, 0], ["Ag", "1b", 0, 0, 0.5], ["Al", "2h", 0.5, 0.5, 0.2497]], "relaxed_in": "r²SCAN", "starting_structure": "a calculated one from the Alexandria database"}, "ground_state": {"method": "r²SCAN", "program": "our DFT code", "energy_above_hull_meV_per_atom": 107, "magnetic_order": "none"}, "run_times": {"this_property": ["Our DFT code, r²SCAN single point with Bader charges (4 atoms, 3,240 k-points): 33 s on 4 vCPUs (Intel Xeon)."]}}